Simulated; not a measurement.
{"formula": "AcBi2O4Br", "space_group": "P4/mmm", "property": "refractive index and optical absorption", "method": {"name": "r²SCAN by independent particles, moved to HSE06's gap, without excitons, local fields, phonons or spin–orbit coupling", "program": "dft", "known_error": "In our tests on 54 crystals with direct gaps over 1.2 eV, it missed the refractive index measured below the gap by 3% on average, while Abbe numbers were about a quarter too high, and absorption near the edge was often only half the measured."}, "notes": ["If p, d or f levels of Bi form a band edge, spin–orbit coupling mixes them, which can brighten a weak or forbidden transition, though not one that parity forbids, and can shrink the spread between polarisations.", "The onsets share the error of HSE06's gap. In our tests on 56 compounds of Tl, Pb or Bi, HSE06 without spin–orbit coupling missed the measured gap by 0.5 eV on average, and was usually too wide.", "The remaining notes are on the crystal's structure and ground state.", "The gap in r²SCAN is typically 20 to 30% too narrow, by our tests.", "With spin–orbit coupling a gap in r²SCAN is usually too narrow, so it needn't be nearer the real one than the gap without."], "caution": "Some of these results are doubtful; see the notes after them.", "values": {"refractive_index_at_long_wavelengths": 2.27, "electronic_permittivity": 5.13, "refractive_index_at_589_nm": 2.37, "refractive_index_at_589_nm_by_polarisation": {"across c": 2.44, "along c": 2.23}, "birefringence_at_long_wavelengths": 0.169, "birefringence_at_589_nm": 0.201, "abbe_number": null, "onset_of_direct_absorption_at_1_per_μm_eV": 3.14, "onset_above_band_gap_eV": 1.16, "onset_of_direct_absorption_at_10_per_μm_eV": 3.92, "direct_absorption_at_589_nm_per_μm": 0, "efficiency_of_an_ideal_solar_cell_0.5_μm_thick_by_direct_absorption_percent": 2.6}, "structure": {"cell": {"a": 4.022, "c": 9.524}, "sites": [["Bi", "2g", 0, 0, 0.2777], ["Ac", "1c", 0.5, 0.5, 0], ["O", "4i", 0, 0.5, 0.1681], ["Br", "1d", 0.5, 0.5, 0.5]], "relaxed_in": "r²SCAN", "starting_structure": "a calculated one from the Alexandria database"}, "ground_state": {"method": "r²SCAN", "program": "dft", "energy_above_hull_meV_per_atom": 0, "magnetic_order": "none"}, "notes_on_the_results": {"notes": ["Every transition is moved up by 0.73 eV, which makes the least direct gap 2.81 eV, as in HSE06. The band gap in HSE06 is 1.98 eV, and without phonons nothing is absorbed between the two.", "The transition across r²SCAN's least direct gap, at Γ, is weak: its Kane energy 2|p|²/m is 0.10 eV, as a mean over polarisations (0.16 across c and 0.00 along c). That is summed over the 2 transitions within about 0.03 eV of the lowest. The first transition at that point whose mean Kane energy is 1 eV or more lies 0.35 eV higher.", "Direct absorption that is under 1 per μm, but can still matter in a thick piece, begins at the least direct gap of 2.81 eV.", "Some polarisation reaches 1 per μm at 2.95 eV, and at 3.16 eV all of them do, a spread of 0.20 eV. By axis, it is first reached at 3.16 eV across c and 2.95 eV along c.", "Up to 10 eV, the mean ε₂, smoothed by 0.1 eV, has a peak of 8.5 at 7.0 eV.", "The mean index rises by 0.0923 from 656 to 486 nm, for an Abbe number of 14.9, which doesn't count, since with phonons the crystal would absorb some of that light across its indirect gap.", "Sunlight (AM1.5G) offers 15.0 mA/cm² above the band gap of 1.98 eV, of which a film 500 nm thick on a mirror, with no reflection at its front, absorbs 1.8 by direct transitions. With only the radiative loss of a perfect absorber with that gap, a film's efficiency would be 2.6%. With so indirect a gap a real film also absorbs with a phonon's help, as silicon does, and could be far more efficient.", "Spin–orbit coupling, which is left out, narrows the least direct gap by 0.37 eV, and may move the onsets by as much. A solar cell's efficiency could be far from this one."]}, "run_times": {"this_property": ["HSE06 single point with band energies (8 atoms, 64 k-points, bands at 1 k-point): 14 s on 16 vCPUs (Intel Xeon).", "r²SCAN single point with independent-particle optics, 2 runs (8 atoms, 100 k-points): 21 s (1 k-point for the optics, 26 empty bands) and 2.1 min (43 empty bands, k·p interpolation between the k-points) on 4 vCPUs (Intel Xeon).", "Together these used 13 vCPU-minutes."]}}